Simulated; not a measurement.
{"formula": "In5Sn2", "space_group": "C2/m", "property": "electric field gradients and quadrupole couplings", "method": {"name": "r²SCAN", "program": "dft", "known_error": "In our tests on 74 crystals, 83 quadrupole couplings of various elements lay typically 10% from the measured ones, and within 25% four times in five, though small ones can be far off."}, "notes": ["The gradients are for atoms at rest. Vzz is the tensor's principal value of largest size. A coupling is the size of eQVzz/h, for the isotope's tabulated quadrupole moment Q (Stone, IAEA, INDC(NDS)-0833, 2021). A site's number counts its element's sites in the structure's order.", "Spin–orbit coupling is left out, which can move the gradients at and beside In and Sn. In our tests it moved some heavy elements' by next to nothing, and Bi's in Bi₂Se₃ by over half.", "The remaining notes are on the crystal's structure and ground state.", "r²SCAN puts grey tin, the reference for Sn, about 0.1 eV per atom too far below white tin, the metal (against the real difference in Mehl et al., arXiv:2010.07168). So a metal's formation energy can be about 0.1 eV too high for each Sn atom, as our fit to measured intermetallics also finds, with a wide scatter. That changes its energy above the hull only where elemental Sn is a competing phase."], "caution": "Some of these results are doubtful; see the notes after them.", "values": {"sites": {"In1": {"Vzz_1e21_V_per_m2": 8.22, "asymmetry": 0.35, "Vzz_axis": "at 83° to its shortest bond (to In)", "isotope": "115In", "quadrupole_coupling_size_MHz": 153, "highest_NQR_line_MHz": 25.3}, "In2": {"Vzz_1e21_V_per_m2": 7.47, "asymmetry": 0.06, "Vzz_axis": "at 87° to its shortest bond (to Sn)", "isotope": "115In", "quadrupole_coupling_size_MHz": 139, "highest_NQR_line_MHz": 23.2}, "In3": {"Vzz_1e21_V_per_m2": 6.76, "asymmetry": 0.03, "Vzz_axis": "at 82° to its shortest bond (to In)", "isotope": "115In", "quadrupole_coupling_size_MHz": 126, "highest_NQR_line_MHz": 21.0}, "Sn": {"Vzz_1e21_V_per_m2": 8.19, "asymmetry": 0.09}}}, "structure": {"cell": {"a": 10.038, "b": 4.446, "c": 8.703, "beta": 103.81}, "sites": [["In", "2a", 0, 0, 0], ["In", "4i", 0.1459, 0, 0.4187], ["In", "4i", 0.2848, 0, 0.8628], ["Sn", "4i", 0.4307, 0, 0.2993]], "relaxed_in": "r²SCAN", "starting_structure": "a calculated one from the Alexandria database"}, "ground_state": {"method": "r²SCAN", "program": "dft", "energy_above_hull_meV_per_atom": 63, "magnetic_order": "none"}, "notes_on_the_results": {"notes": ["By Löwdin's projections, In1's p orbital along the axis of Vzz holds 0.48 electrons, and the two across it 0.61 each on average; In2's p orbital along the axis of Vzz holds 0.50 electrons, and the two across it 0.60 each on average; In3's p orbital along the axis of Vzz holds 0.50 electrons, and the two across it 0.59 each on average. These counts move charge from anions to cations, so they compare only between sites with like neighbours, and to about 0.03 electron. In our tests an imbalance of under 0.2 electron followed the gradient poorly.", "At Sn, a coarser mesh of k-points may change the gradient by up to a quarter, or by 0.04 × 10²¹ V/m² where it is small."]}, "run_times": {"this_property": ["r²SCAN single point with electric field gradients, 2 runs (7 atoms): 13 s (1,152 k-points) and 23 s (2,160 k-points) on 16 vCPUs (AMD EPYC).", "r²SCAN single point (7 atoms, 480 k-points): 11 s on 16 vCPUs (AMD EPYC).", "Together these used 13 vCPU-minutes."]}}